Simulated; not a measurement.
{"material": "Pa-3 CoS₂(100) on Fm-3m Rh(100)", "family": "joints between two conductors", "design": {"substrate": "Rh", "film": "CoS2", "fit": 1}, "method": "One abrupt interface between two stoichiometric slabs in vacuum, at 0 K, with the film strained to the substrate. Indices are on the axes of each space group's standard setting. Each crystal was relaxed beforehand in r²SCAN+rVV10 in VASP. The learned potential PET-MAD ranked its faces and endings, and with D3 chose the arrangement, and but for magnetic metals and some other magnets set the film's thinning and inner displacements and each slab's far face, which DFT holds as they are. r²SCAN+rVV10 in our DFT code (PAW, 480 eV, dipole correction) relaxed up to 6 Å on each side of the interface, and the same atoms of each slab alone, for up to three pairs of endings. The values are those of the pair with the highest work of separation less the cost of its two cuts, which is the potential's less what the bare slabs gain in DFT.", "check_against_measurements": {"summary": "The works were compared with published values for 30 pairs. The 6 pairs of solid elements, whose values rest on estimated surface energies, were 0.27 J/m² off (root mean square), but the 24 of a metal on a carbide, nitride or boride, mostly measured as liquid drops and then raised by 28% (the median by which the solid metals' calculated surface energies exceed their liquids' measured surface tensions), were 1.3 J/m² too high on average, and their differences hardly beat predicting none (1.15 against 1.26 J/m²). The work functions of 41 faces, nearly all of elements, were 0.31 eV off, and 0.11 eV too low on average. Works between other compounds, and the distance, are unchecked. About a fifth of the library was added after this comparison: most of its magnets, ordered alloys and semimetals, every crystal of over 24 atoms, and those with Pr, Nd or a noble gas.", "properties": {"work of separation": {"bar": "missed, with an error in a change of 1.18 J/m², against a bar of 0.45 and 1.44 for predicting no change", "least_change_taken_as_resolved": "1.45 J/m²"}, "contact potential": {"bar": "missed, with an error in a change of 0.41 eV, against a bar of 0.30 and 0.82 for predicting no change", "least_change_taken_as_resolved": "0.45 eV"}}}, "warnings": ["r²SCAN often makes a magnetic metal's moments too large, as it may CoS₂'s.", "Nothing tests how far the two crystals would react in time, or whether this interface could be grown. Other faces, endings or oxygen contents can give very different values."], "caution": "Some of these results are doubtful; see the notes after them.", "substrate": {"formula": "Rh", "space_group": "Fm-3m", "lattice_lengths_A": [3.795, 3.795, 3.795], "face": "(100)", "cells_in_the_ending": 1, "outer_planes_before_relaxing": "Rh, Rh at 1.9 Å", "bare_work_function_eV": 5.19}, "film": {"formula": "CoS2", "space_group": "Pa-3", "lattice_lengths_A": [5.504, 5.504, 5.504], "face": "(100)", "cells_in_the_ending": 1, "outer_planes_before_relaxing": "S₂, Co₂ at 0.6 Å, S₂ at 1.2 Å, S₂ at 2.8 Å", "on_the_relaxed_bare_face": "each element's outermost atom lies at a depth of 0.0 Å for S and 0.7 Å for Co", "note": "The lattice lengths are the unstrained crystal's, and the bare levels the strained film's.", "bare_work_function_eV": 4.54}, "fit": "1 cell of CoS₂(100) on 4 of Rh(100), with [001] along [011], in 28.8 Å² and 58 atoms; the film is strained by −2.5% and −2.5% in the plane and +2.8% along its normal", "values": {"work_of_separation_J_per_m2": 2.49, "shortest_distance_across_A": 2.26, "contact_potential_eV": -0.66}, "standard_errors": {}, "definitions": {"work_of_separation_J_per_m2": "The energy to part the interface into two relaxed slabs, with the film still strained.", "shortest_distance_across_A": "The shortest distance between an atom of the substrate and one of the film.", "contact_potential_eV": "The film's work function less the substrate's, on the bare faces that join."}, "search": ["the learned potential PET-MAD, with D3's dispersion, relaxed 32 placings, and has a work of separation of 2.62 J/m² for this one", "CoS₂ ends, before relaxing and in one cell of its face, in S₂, Co₂ at 0.6 Å, S₂ at 1.2 Å, S₂ at 2.8 Å", "the potential has no spin, and was given Ni in place of Co", "in the search, magnetic CoS₂ kept its bulk's structure throughout"], "other_endings": [], "bonding": "shortest distance across 2.26 Å (S–Rh, the film's atom first); contacts within 1.17 times their covalent radii and 0.7 Å of both atoms' shortest: S–Rh 20.8 per nm² at 2.26–2.84 Å, Co–Rh 6.9 per nm² at 2.67 Å", "magnetism": ["bulk CoS₂ is ferromagnetic, with 1.0 µB on Co and 1.0 µB for each formula unit, which came lowest from 6 collinear starts in VASP's r²SCAN before it was relaxed, by 59 meV for each magnetic atom; longer and non-collinear orders weren't tried, and the real crystal's may differ", "in our DFT code's spheres, which differ from VASP's, its magnetic atoms nearest the interface have 0.3 µB on Co, against 1.0 µB on Co at the bare face; inside the slab they have 1.0 µB on Co", "with spins started as in the bulk, the joined cell has 7.9 µB, and its parts 10.0"], "moments_of_the_structures_atoms_bohr_magnetons": [0.02, 0.01, 0.0, 0.02, 0.0, -0.06, -0.06, 0.02, 0.01, 0.0, 0.03, 0.0, -0.03, -0.06, 0.02, 0.01, 0.0, 0.02, 0.0, -0.06, -0.06, 0.02, 0.01, 0.0, 0.03, 0.0, -0.03, -0.06, -0.04, -0.04, 1.05, 1.05, -0.02, -0.02, 0.01, 0.01, 0.96, 0.96, -0.01, -0.01, 0.0, 0.0, 1.03, 1.03, -0.0, -0.0, -0.0, -0.0, 0.86, 0.86, -0.01, -0.01, -0.02, -0.02, 0.26, 0.26, -0.01, -0.01], "structure": {"cell_A": [[5.366, 0.0, 0.0], [0.0, 5.366, 0.0], [0.0, 0.0, 40.32]], "symbols": "Rh Rh Rh Rh Rh Rh Rh Rh Rh Rh Rh Rh Rh Rh Rh Rh Rh Rh Rh Rh Rh Rh Rh Rh Rh Rh Rh Rh S S Co Co S S S S Co Co S S S S Co Co S S S S Co Co S S S S Co Co S S", "substrate_atoms": 28, "positions_from_the_learned_potential_A": [[2.69, 2.68, 7.36], [1.34, 1.34, 9.17], [0.0, 5.37, 11.06], [1.34, 1.34, 12.96], [5.36, 0.0, 14.85], [1.34, 1.34, 16.73], [5.35, 0.02, 18.66], [2.69, 5.36, 7.36], [1.34, 4.02, 9.17], [0.0, 2.68, 11.06], [1.34, 4.02, 12.96], [0.01, 2.68, 14.85], [1.35, 4.02, 16.73], [0.01, 2.72, 18.58], [0.01, 2.68, 7.36], [4.03, 1.34, 9.17], [2.68, 5.37, 11.06], [4.02, 1.34, 12.96], [2.69, 0.0, 14.85], [4.02, 1.34, 16.73], [2.69, 5.33, 18.58], [0.01, 5.36, 7.36], [4.03, 4.02, 9.17], [2.68, 2.68, 11.06], [4.02, 4.02, 12.96], [2.68, 2.68, 14.85], [4.03, 4.03, 16.73], [2.67, 2.66, 18.66], [0.28, 4.77, 32.96], [2.96, 3.27, 32.96], [0.86, 2.68, 32.34], [3.55, 5.36, 32.34], [1.45, 0.58, 31.72], [4.14, 2.09, 31.72], [4.14, 4.77, 30.13], [1.45, 3.27, 30.13], [3.55, 2.68, 29.51], [0.86, 5.36, 29.51], [2.96, 0.58, 28.89], [0.28, 2.09, 28.89], [0.28, 4.77, 27.3], [2.96, 3.27, 27.3], [0.86, 2.68, 26.68], [3.55, 5.36, 26.68], [1.45, 0.58, 26.06], [4.14, 2.09, 26.06], [4.14, 4.77, 24.47], [1.45, 3.27, 24.47], [3.55, 2.68, 23.85], [0.86, 5.36, 23.85], [2.96, 0.58, 23.23], [0.28, 2.09, 23.23], [0.28, 4.77, 21.65], [2.96, 3.27, 21.65], [0.86, 2.68, 21.03], [3.55, 5.36, 21.03], [1.45, 0.58, 20.41], [4.14, 2.09, 20.41]], "relaxed_positions_A": [[2.69, 2.68, 7.36], [1.34, 1.34, 9.17], [0.0, 5.37, 11.06], [1.34, 1.34, 12.96], [5.37, 0.0, 14.86], [1.35, 1.34, 16.73], [5.37, 0.03, 18.67], [2.69, 5.36, 7.36], [1.34, 4.02, 9.17], [0.0, 2.68, 11.06], [1.34, 4.02, 12.96], [0.01, 2.68, 14.85], [1.36, 4.03, 16.73], [0.04, 2.74, 18.59], [0.01, 2.68, 7.36], [4.03, 1.34, 9.17], [2.68, 5.37, 11.06], [4.02, 1.34, 12.96], [2.69, 0.0, 14.85], [4.03, 1.34, 16.73], [2.72, 5.31, 18.59], [0.01, 5.36, 7.36], [4.03, 4.02, 9.17], [2.68, 2.68, 11.06], [4.02, 4.02, 12.96], [2.69, 2.68, 14.86], [4.04, 4.02, 16.73], [2.69, 2.66, 18.67], [0.26, 4.77, 32.9], [2.95, 3.27, 32.9], [0.85, 2.68, 32.28], [3.53, 5.36, 32.28], [1.44, 0.58, 31.66], [4.12, 2.09, 31.66], [4.12, 4.77, 30.07], [1.44, 3.27, 30.07], [3.53, 2.68, 29.45], [0.85, 5.36, 29.45], [2.95, 0.58, 28.83], [0.26, 2.09, 28.83], [0.26, 4.77, 27.24], [2.95, 3.27, 27.24], [0.85, 2.68, 26.62], [3.53, 5.36, 26.62], [1.44, 0.58, 26.0], [4.12, 2.09, 26.0], [4.13, 4.76, 24.44], [1.45, 3.28, 24.44], [3.51, 2.69, 23.81], [0.83, 5.35, 23.81], [2.92, 0.61, 23.2], [0.23, 2.06, 23.2], [0.2, 4.7, 21.65], [2.88, 3.34, 21.65], [0.82, 2.65, 21.14], [3.5, 5.39, 21.14], [1.52, 0.69, 20.35], [4.21, 1.98, 20.35]], "largest_force_eV_per_A": 0.07}, "notes_on_the_results": {"warnings": ["Of CoS₂'s 10 moments, 2 collapsed in the joined cell. No other order was tried, and the values belong to those states."]}, "run_times": ["structure search with the learned potential PET-MAD and D3 (58 atoms): 67 s on 16 vCPUs (AMD EPYC).", "r²SCAN+rVV10 relaxation of a slab in our DFT code, 3 runs (28 to 58 atoms): 20 to 535 s each on 16 vCPUs (Intel Xeon).", "r²SCAN+rVV10 single point of a slab in our DFT code, 3 runs (28 to 58 atoms): 29 to 339 s each on 16 vCPUs (Intel Xeon)."]}